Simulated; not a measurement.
{"molecule": "Pt(CO)2", "what": "How dicarbonylplatinum ionises, takes up an electron and breaks into ions, in the gas", "formula": "C2O2Pt", "ligands": {"CO": "carbonyl"}, "about": "Each species is calculated as one molecule in vacuum, in its lowest form found. Molecules are chosen to fill series, and some have never been made.", "series": ["The ions of M(CO)2, in the gas", "The ions of PtClₙ(CO)2, in the gas", "The ions of PtBrₙ(CO)2, in the gas", "The ions of Pt(CO)ₙ, in the gas", "Ions by the loss of CO from M(CO)2, in the gas", "Ions by the loss of CO from PtClₙ(CO)2, in the gas", "Ions by the loss of CO from PtBrₙ(CO)2, in the gas", "Ions by the loss of CO from Pt(CO)ₙ, in the gas"], "method": {"program": "PySCF 2.15.1, with density fitting. Our own code converges most of its orbitals, by direct minimisation, moves the atoms, and does some of its sums in a faster order.", "structures": "Relaxed in ωB97X-D3(BJ) and def2-TZVP (def2-SVP on C and H past 12 atoms), with core potentials beyond Kr, and with diffuse s and p functions for an anion. Differences of its forces gave the harmonic vibrations. Hirshfeld's charges and spins rest on spherical, spin-restricted Hartree–Fock atoms in their ground configurations, with fractional fillings.", "search": "A neutral's shapes, conformers and spins were searched with the learned potential OrbMol-v2, and then with DFT. Each ion was relaxed in its likely spins, first in def2-SVP, from the neutral's structure, from forms that the potential proposed and, with up to 8 atoms, from stretched and bent ones. It's the lowest form that any start reached, even if its bonds changed. Other isomers weren't searched for, and may lie lower.", "energies": "Differences of single points on those structures, with all electrons and scalar relativity (X2C), in x2c-TZVPPall with diffuse s, p and d functions (on H, x2c-TZVPall with a diffuse s). Each electronic state is the lowest found in ωB97X-D3(BJ), and the other methods start from it. Open shells are unrestricted, and so is a singlet where that was found to lower it. The main method is ωB97M-V, whose VV10 term is added after convergence, and B2GP-PLYP is a double hybrid. Each species has the spin that is lowest in ωB97M-V, unless all three other functionals put another lower. PBE0, and r²SCAN more so, tend to spread a hole or an extra electron too widely, which makes such ions too stable. An anion counts only if it holds its electron, in ωB97M-V and at its own structure, since the energy of one that doesn't depends on the basis.", "CCSD(T)": "On BHandHLYP's determinant of the same state, in x2c-QZVPPall with diffuse s to f functions (on H, x2c-TZVPPall with diffuse s and p). The empty orbitals are cut to the natural ones with fillings over about 10⁻⁴, and MP2 adds the rest. The valence is correlated, with the outer core of groups 1 to 12 and the filled d shell of groups 13 and 14. It isn't extrapolated to a complete basis.", "shared_terms": "Every method's value includes the same spin–orbit shift, from two-component X2C with Boettger's screening, in a split-valence basis, with 30% exact and 70% non-collinear Slater exchange, whose spin part is scaled where a transition metal's spin would otherwise change. In tests that scaling itself lowered a state by up to 0.14 eV (2% of an ionisation energy), and which states had it isn't recorded. The shift can also miss much of a degenerate level's lowering, which matters most in small radicals of heavy metals. Adiabatic values and thresholds are for 0 K, with the same unscaled zero-point energies. Vertical ones have none. An affinity is positive where the anion lies below the neutral.", "neutrals_whose_search_was_refined_in_PBE0-D3(BJ)_in_dft": ["Pt(CO)2", "Pt(CO)", "CO"]}, "checks_against_measurements": ["On 24 measured vertical ionisation energies of transition metals' compounds (d⁰ and d¹⁰ halides and oxides, metallocenes and two carbonyls), ωB97M-V is off by a mean of 0.22 eV (2.3%), which passes the limit of 5% that was set beforehand, as do its trends. It had no case like this one, so this counts as unchecked.", "On 23 measured adiabatic ionisation energies of transition metals' compounds (small oxides, carbonyls, Cp compounds and three monofluorides), ωB97M-V is off by a mean of 0.22 eV (2.9%), which passes the limit of 5% that was set beforehand, as do its trends. Its mean signed error is -1.8%, and its largest is 0.68 eV. Its differences between related molecules are 16% off, and 37 of the 38 that are clearly not zero have the right sign. The other methods' mean errors are PBE0-D3(BJ) 2.4% on 23, r²SCAN-D4 2.7% on 23, B2GP-PLYP-D3(BJ) 7.1% on 23, CCSD(T) 1.7% on 14.", "On 36 measured adiabatic electron affinities of transition metals' compounds (mostly oxides and carbonyls, with only two halides), ωB97M-V is off by a mean of 0.20 eV (9.8%), which passes the limit of 12% that was set beforehand, as do its trends. It had no case like this one, so this counts as unchecked.", "On 14 measured vertical detachment energies (two thirds of them of metal halides' closed-shell anions), ωB97M-V is off by a mean of 0.13 eV (2.7%), but that is too few to judge. It gave no value for 1 more. Its mean signed error is -2.0%, and its largest is 0.22 eV. Its differences between related molecules are 17% off, and 5 of the 5 that are clearly not zero have the right sign. The other methods' mean errors are PBE0-D3(BJ) 11.1% on 14, r²SCAN-D4 15.0% on 14, B2GP-PLYP-D3(BJ) 5.4% on 14, CCSD(T) 1.2% on 14.", "On 16 measured thresholds of dissociative ionisation (of halomethanes, three hydrides and three carbonyls), ωB97M-V is off by a mean of 0.25 eV (2.1%), which passes the limit of 3% that was set beforehand, as do its trends. It had no case like this one, so this counts as unchecked.", "Vertical affinities and the other thresholds have no check of their own."], "check_of_the_search": "120 of these molecules, of up to 25 atoms, were drawn at random and calculated again from other starts, with twice the search. Of 63 main-group ones, 59 kept their ionisation energies and adiabatic affinity within 0.05 eV (about 0.5% of an ionisation energy), and in 1 a value changed by over 0.2 eV or only one search found the ion. Of 57 with a transition metal, 54 kept their ionisation energies and adiabatic affinity within 0.05 eV (about 0.5% of an ionisation energy), and in none a value changed by over 0.2 eV or only one search found the ion.", "check_in_a_second_code": "Psi4 1.11 repeated ωB97M-V's single points for 56 small molecules drawn at random, from its own first guess and with no search for the electronic state. Of 99 adiabatic ionisation energies and affinities, 88 agree within 0.02 eV (about 0.2% of an ionisation energy, or 1% of an affinity), and 9 differ by over 0.1 eV. In 8 of those Psi4's total energies are the higher, as they would be if it stopped in a higher state. The median difference is 0.3 meV. ", "doubts": ["Some of these results are doubtful; see the notes after them."], "ionisation": {"vertical_ionisation_energy": {"eV": {"ωB97M-V": 8.68, "PBE0-D3(BJ)": 8.91, "r²SCAN-D4": 9.14, "B2GP-PLYP-D3(BJ)": 9.07, "CCSD(T)": 9.01}, "agreement": "They agree on its sign, and span 0.46 eV (5% of ωB97M-V's).", "of_which_eV": {"spin–orbit": -0.21}}, "adiabatic_ionisation_energy": {"eV": {"ωB97M-V": 8.71, "PBE0-D3(BJ)": 9.01, "r²SCAN-D4": 9.3, "B2GP-PLYP-D3(BJ)": 9.17, "CCSD(T)": 9.09}, "agreement": "They agree on its sign, and span 0.59 eV (7% of ωB97M-V's).", "of_which_eV": {"zero-point": 0.02, "spin–orbit": -0.07}}, "the_ion's_relaxation_from_the_neutral's_structure_in_ωB97M-V_eV": -0.13, "the_orbital_that_is_emptied_in_ωB97M-V": {"percent_on": {"Pt 5d": 53, "Pt 6s": 40, "C 2p": 4}, "rms_radius_Å": 1.4, "without_that_electron_it_is_a": "doublet"}}, "attachment": {"vertical_electron_affinity": {"eV": {"ωB97M-V": 0.67, "PBE0-D3(BJ)": 0.87, "r²SCAN-D4": 0.96, "B2GP-PLYP-D3(BJ)": 0.68, "CCSD(T)": 0.64}, "agreement": "They agree on its sign, and span 0.32 eV (48% of ωB97M-V's).", "of_which_eV": {"spin–orbit": 0.08}}, "adiabatic_electron_affinity": {"eV": {"ωB97M-V": 0.83, "PBE0-D3(BJ)": 1.06, "r²SCAN-D4": 1.19, "B2GP-PLYP-D3(BJ)": 0.88, "CCSD(T)": 0.85}, "agreement": "They agree on its sign, and span 0.36 eV (43% of ωB97M-V's).", "of_which_eV": {"zero-point": 0.02, "spin–orbit": 0.08}}, "anion's_vertical_detachment_energy": {"eV": {"ωB97M-V": 0.98, "PBE0-D3(BJ)": 1.17, "r²SCAN-D4": 1.23, "B2GP-PLYP-D3(BJ)": 0.95, "CCSD(T)": 0.92}, "agreement": "They agree on its sign, and span 0.31 eV (32% of ωB97M-V's).", "of_which_eV": {"spin–orbit": 0.07}}, "the_ion's_relaxation_from_the_neutral's_structure_in_ωB97M-V_eV": -0.14, "the_extra_electron's_orbital_in_the_relaxed_anion_in_ωB97M-V": {"percent_on": {"C 2p": 64, "O 2p": 23, "beyond the free atoms' filled and partly filled shells": 13}, "rms_radius_Å": 2.5, "without_that_electron_it_is_a": "singlet"}}, "breaking": {"a_threshold_is": "The least energy that an electron has to bring, for two parts at rest in their lowest forms. An ion can appear later than that, since no barrier or rate of breaking is calculated, and attachment happens only at the molecule's resonances, which aren't calculated either. A negative threshold means that the step gives out energy. To break a bond into neutrals or an ion pair, an electron usually has to excite the molecule first, which can take several eV more than the energy given. Only the breaks that are listed were calculated, and another, such as one within a ligand or the loss of H2 or HX, may need less.", "breaks": [{"parts": [{"species": "Pt(CO)", "name": "carbonylplatinum", "spins": {"Pt(CO)": "singlet", "Pt(CO)⁺": "doublet", "Pt(CO)⁻": "doublet"}, "in_ωB97M-V_eV": {"adiabatic ionisation energy": 8.88, "adiabatic electron affinity": 0.98}}, {"species": "CO", "name": "carbon monoxide", "spins": {"CO": "singlet", "CO⁺": "doublet"}, "in_ωB97M-V_eV": {"adiabatic ionisation energy": 14.21}, "notes": ["No form of CO⁻ was found that holds its electron and lies less than 1 eV above CO, in ωB97X-D3(BJ) and without zero-point energy."]}], "thresholds": [{"bond dissociation energy at 0 K": "Pt(CO)2 → Pt(CO) + CO", "eV": {"ωB97M-V": 1.97, "PBE0-D3(BJ)": 2.19, "r²SCAN-D4": 2.29, "B2GP-PLYP-D3(BJ)": 2.14, "CCSD(T)": 1.99}, "agreement": "They agree on its sign, and span 0.32 eV (16% of ωB97M-V's).", "of_which_eV": {"zero-point": -0.07, "spin–orbit": 0.01}}, {"dissociative ionisation": "e⁻ + Pt(CO)2 → Pt(CO)⁺ + CO + 2 e⁻", "eV": {"ωB97M-V": 10.85, "PBE0-D3(BJ)": 11.36, "r²SCAN-D4": 11.75, "B2GP-PLYP-D3(BJ)": 11.49, "CCSD(T)": 11.29}, "agreement": "They agree on its sign, and span 0.90 eV (8% of ωB97M-V's).", "of_which_eV": {"zero-point": -0.07, "spin–orbit": -0.08}, "dissociation_energy_of_Pt(CO)2⁺_into_these_in_ωB97M-V_eV": 2.14}, {"dissociative ionisation": "e⁻ + Pt(CO)2 → Pt(CO) + CO⁺ + 2 e⁻", "eV": {"ωB97M-V": 16.19, "PBE0-D3(BJ)": 16.17, "r²SCAN-D4": 16.13, "B2GP-PLYP-D3(BJ)": 16.17, "CCSD(T)": 15.98}, "agreement": "They agree on its sign, and span 0.21 eV (1% of ωB97M-V's).", "of_which_eV": {"zero-point": -0.06, "spin–orbit": 0.01}, "dissociation_energy_of_Pt(CO)2⁺_into_these_in_ωB97M-V_eV": 7.48}, {"dissociative attachment": "e⁻ + Pt(CO)2 → Pt(CO)⁻ + CO", "eV": {"ωB97M-V": 0.99, "PBE0-D3(BJ)": 1.05, "r²SCAN-D4": 1.02, "B2GP-PLYP-D3(BJ)": 0.95, "CCSD(T)": 0.8}, "agreement": "They agree on its sign, and span 0.25 eV (25% of ωB97M-V's).", "of_which_eV": {"zero-point": -0.1, "spin–orbit": -0.05}, "dissociation_energy_of_Pt(CO)2⁻_into_these_in_ωB97M-V_eV": 1.82}, {"ion pair": "e⁻ + Pt(CO)2 → Pt(CO)⁻ + CO⁺ + e⁻", "eV": {"ωB97M-V": 15.21, "PBE0-D3(BJ)": 15.03, "r²SCAN-D4": 14.85, "B2GP-PLYP-D3(BJ)": 14.97, "CCSD(T)": 14.79}, "agreement": "They agree on its sign, and span 0.42 eV (3% of ωB97M-V's).", "of_which_eV": {"zero-point": -0.09, "spin–orbit": -0.05}}]}], "notes": ["In ωB97M-V the lowest dissociative ionisation here is e⁻ + Pt(CO)2 → Pt(CO)⁺ + CO + 2 e⁻, at 10.85 eV. It's the lowest in the other methods too."]}, "structures": [{"species": "Pt(CO)2", "spin": "singlet", "in_ωB97X-D3(BJ)": {"parts": [{"part": "Pt", "count": 1, "Hirshfeld_charge_e": -0.04}, {"part": "CO", "count": 2, "distances_Å": {"Pt–C": 1.916}, "Hirshfeld_charge_e": 0.02}], "angles_degrees": {"C–Pt–C": [174]}, "zero_point_energy_eV": 0.426, "harmonic_wavenumbers_cm⁻¹": "18 342 343 390 435 438 484 2161 2258", "atoms_Å": "Pt 0.000 0.000 0.000; C -1.641 0.328 0.932; O -2.623 0.490 1.469; C 1.564 -0.490 -0.992; O 2.470 -0.809 -1.588"}}, {"species": "Pt(CO)2⁺", "spin": "doublet", "⟨S²⟩_in_ωB97M-V": 0.75, "starts_relaxed": {"by the learned potential": 16, "by DFT": 4}, "in_ωB97X-D3(BJ)": {"parts": [{"part": "Pt", "count": 1, "Hirshfeld_charge_e": 0.52, "Hirshfeld_spin": 0.93}, {"part": "CO", "count": 2, "distances_Å": {"Pt–C": 1.986}, "Hirshfeld_charge_e": 0.24, "Hirshfeld_spin": 0.04}], "angles_degrees": {"C–Pt–C": [180]}, "zero_point_energy_eV": 0.447, "harmonic_wavenumbers_cm⁻¹": "74 76 333 333 336 418 492 494 2307 2356", "atoms_Å": "Pt 0.000 0.000 0.000; C -1.649 0.440 1.017; O -2.574 0.688 1.590; C 1.650 -0.437 -1.016; O 2.577 -0.681 -1.588"}}, {"species": "Pt(CO)2⁻", "spin": "doublet", "⟨S²⟩_in_ωB97M-V": 0.77, "starts_relaxed": {"by the learned potential": 12, "by DFT": 4}, "in_ωB97X-D3(BJ)": {"parts": [{"part": "Pt", "count": 1, "Hirshfeld_charge_e": -0.28, "Hirshfeld_spin": 0.18}, {"part": "CO", "count": 2, "distances_Å": {"Pt–C": 1.885}, "Hirshfeld_charge_e": -0.36, "Hirshfeld_spin": 0.41}], "angles_degrees": {"C–Pt–C": [180]}, "zero_point_energy_eV": 0.41, "harmonic_wavenumbers_cm⁻¹": "53 58 360 370 395 422 496 518 1933 2012", "atoms_Å": "Pt 0.000 0.000 0.000; C -1.594 0.379 0.932; O -2.579 0.614 1.511; C 1.594 -0.378 -0.932; O 2.580 -0.614 -1.511"}}], "notes_on_the_results": {"doubts": ["ωB97M-V is 0.44 eV from CCSD(T) for e⁻ + Pt(CO)2 → Pt(CO)⁺ + CO + 2 e⁻ (and over 0.35 eV for the adiabatic ionisation energy and 1 more threshold), so the main value is unsure."]}, "run_times": ["ωB97X-D3(BJ) relaxations of a neutral species, with its vibrations, and its single points in four functionals and with spin–orbit coupling, and its ions at that structure, its Hartree–Fock orbitals and its dipole in small fields, in PySCF, 3 runs (2 to 5 atoms): 21 to 701 s each on 4 vCPUs (AMD EPYC).", "CCSD(T) in a quadruple-zeta basis, in PySCF, 6 runs (5 atoms): 146 to 901 s each on 16 vCPUs (AMD EPYC, Intel Xeon).", "search over the ions' shapes, conformers and spins, with the learned potential OrbMol-v2, 2 runs (3 to 5 atoms): 17 to 21 s each on 4 vCPUs (AMD EPYC).", "ωB97X-D3(BJ) relaxations of a cation, with its vibrations, and its single points in four functionals and with spin–orbit coupling, in PySCF, 3 runs (2 to 5 atoms): 26 to 371 s each on 4 vCPUs (AMD EPYC, Intel Xeon).", "ωB97X-D3(BJ) relaxations of an anion, with its vibrations, and its single points in four functionals and with spin–orbit coupling, in PySCF, 2 runs (3 to 5 atoms): 311 to 632 s each on 4 vCPUs (AMD EPYC, Intel Xeon).", "CCSD(T) in a quadruple-zeta basis, in PySCF, 6 runs (3 atoms): 74 to 222 s each on 8 vCPUs (AMD EPYC).", "CCSD(T) in a quadruple-zeta basis, in PySCF, 2 runs (2 atoms): 7 to 11 s each on 4 vCPUs (AMD EPYC).", "ωB97X-D3(BJ) relaxations of an anion, in PySCF (2 atoms): 14 s on 4 vCPUs (AMD EPYC)."]}